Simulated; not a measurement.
{"formula": "Li3Mg2TaO6", "space_group": "C2/m", "property": "electric field gradients and quadrupole couplings", "method": {"name": "r²SCAN", "program": "dft", "known_error": "In our tests on 74 crystals, 83 quadrupole couplings of various elements lay typically 10% from the measured ones, and within 25% four times in five, though small ones can be far off."}, "notes": ["The gradients are for atoms at rest. Vzz is the tensor's principal value of largest size. A coupling is the size of eQVzz/h, for the isotope's tabulated quadrupole moment Q (Stone, IAEA, INDC(NDS)-0833, 2021). A site's number counts its element's sites in the structure's order.", "Spin–orbit coupling is left out, which can move the gradients at and beside Ta. In our tests it moved some heavy elements' by next to nothing, and Bi's in Bi₂Se₃ by over half.", "The remaining notes are on the crystal's structure and ground state.", "In a wide-gap oxide of Ti, V, Nb, Ta, Mo or W, the gap in r²SCAN is typically 0 to 15% below the measured edge of absorption, by our tests."], "structure": {"cell": {"a": 5.189, "b": 8.977, "c": 5.14, "beta": 109.77}, "sites": [["Li", "2a", 0, 0, 0], ["Li", "4g", 0, 0.3282, 0], ["Mg", "4h", 0, 0.1664, 0.5], ["Ta", "2d", 0, 0.5, 0.5], ["O", "4i", 0.2563, 0, 0.7268], ["O", "8j", 0.2365, 0.3399, 0.7304]], "relaxed_in": "r²SCAN", "starting_structure": "a calculated one from the Alexandria database"}, "values": {"sites": {"Li1": {"Vzz_1e21_V_per_m2": 0.069, "asymmetry": 0.61, "isotope": "7Li", "quadrupole_coupling_size_MHz": 0.066, "highest_NQR_line_MHz": 0.035}, "Li2": {"Vzz_1e21_V_per_m2": 0.054, "asymmetry": 0.5, "isotope": "7Li", "quadrupole_coupling_size_MHz": 0.052, "highest_NQR_line_MHz": 0.027}, "Mg": {"Vzz_1e21_V_per_m2": 0.36, "asymmetry": 0.32, "Vzz_axis": "at 64° to its shortest bond (to O)", "isotope": "25Mg", "quadrupole_coupling_size_MHz": 1.73, "highest_NQR_line_MHz": 0.508}, "Ta": {"Vzz_1e21_V_per_m2": 9.45, "asymmetry": 0.43, "isotope": "181Ta", "quadrupole_coupling_size_MHz": 724, "highest_NQR_line_MHz": 152}, "O1": {"Vzz_1e21_V_per_m2": -0.54, "asymmetry": 0.75, "isotope": "17O", "quadrupole_coupling_size_MHz": 0.337, "highest_NQR_line_MHz": 0.093}, "O2": {"Vzz_1e21_V_per_m2": -0.33, "asymmetry": 0.7, "isotope": "17O", "quadrupole_coupling_size_MHz": 0.202, "highest_NQR_line_MHz": 0.056}}}, "ground_state": {"method": "r²SCAN", "program": "dft", "energy_above_hull_meV_per_atom": 16, "magnetic_order": "none"}, "run_times": {"this_property": ["r²SCAN single point with electric field gradients (12 atoms, 392 k-points): 22 s on 4 vCPUs (Intel Xeon)."]}}